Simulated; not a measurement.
{"formula": "Zr6C2NSe3", "space_group": "C2/m", "property": "orbital make-up of the electronic states", "method": {"name": "r²SCAN, with Löwdin's projections of the states", "program": "our DFT code", "known_error": "In our tests on 61 crystals, our DFT code and VASP agreed within 0.05 eV on a centre and 1 point on a share nine times in ten, but another choice of orbitals often changes a share by 10 to 60% of itself, and typically moves a centre by 0.1 eV, or by 0.3 for an early metal's d and 0.7 for a metal's p."}, "notes": ["Our DFT code projects the states on free atoms' orbitals, made orthogonal by Löwdin's method, and our own script averages over energy, so counts and shares are approximate.", "A shell's centre is the mean energy of the middle 80% of its filled states, over all its element's atoms, and its marks are the means around their 10% and 90% points. Its count includes its share of the bonds, so a formally empty shell has one too.", "What a shell has below the lowest energy that is counted, as in the 2s bands of N, O and F, is left out, so its count can be short.", "Energies are from the Fermi level, and states are counted down to −12 eV. A shell may have gaps between its marks, so its centre is a mean and needn't be a level. Weight in a distant band can pull a mark far out, and the centre too.", "Densities of states are of both spins, and are converged to about 5%, except beside narrow peaks and in dips. Those at the Fermi level are averaged over about 0.1 eV, so beside a steep edge they take in its tail.", "The rest of the states lies in shells that aren't named, such as most elements' outer s, or in no orbital, as between the atoms. Most metals' empty p shells aren't projected on, so their neighbours' counts and shares take in part of that weight.", "These states are calculated without spin–orbit coupling, which would split Se 4p."], "structure": {"cell": {"a": 6.051, "b": 10.475, "c": 6.566, "beta": 107.87}, "sites": [["Zr", "4i", 0.2722, 0, 0.8146], ["Zr", "8j", 0.2287, 0.167, 0.1848], ["C", "4g", 0, 0.3335, 0], ["N", "2a", 0, 0, 0], ["Se", "2d", 0, 0.5, 0.5], ["Se", "4h", 0, 0.1677, 0.5]], "relaxed_in": "r²SCAN", "starting_structure": "a calculated one from the Alexandria database"}, "values": {"filled_shells": {"Zr 4d": {"electrons_per_atom": 2.8, "centre_eV": -3.43, "lower_mark_eV": -7.1, "upper_mark_eV": -0.6}, "C 2p": {"electrons_per_atom": 3.3, "centre_eV": -3.77, "lower_mark_eV": -5.0, "upper_mark_eV": -2.9}, "N 2p": {"electrons_per_atom": 4.1, "centre_eV": -5.22, "lower_mark_eV": -6.3, "upper_mark_eV": -4.1}, "Se 4p": {"electrons_per_atom": 4.6, "centre_eV": -4.79, "lower_mark_eV": -6.5, "upper_mark_eV": -2.7}}, "states_at_the_fermi_level_per_eV_per_atom": 0.56, "mean_states_per_eV_per_atom_in_ranges_from_the_fermi_level": {"−1.5 to 0 eV": 0.28, "−0.3 to 0 eV": 0.31, "0 to 0.3 eV": 0.52, "0 to 1.5 eV": 0.47}, "shares_at_the_fermi_level_percent": {"Zr 4d": 89, "Se 4p": 6, "C 2p": 1, "the rest": 3}, "states_at_the_fermi_level_per_eV_per_atom_of_its_element": {"Zr 4d": 1.01, "C 2p": 0.033, "N 2p": 0.034, "Se 4p": 0.14}}, "ground_state": {"method": "r²SCAN", "program": "our DFT code", "energy_above_hull_meV_per_atom": 92, "magnetic_order": "none"}, "notes_on_the_results": {"notes": ["Within 1.5 eV of the Fermi level the density of states, per eV and atom and averaged over about 0.1 eV, is highest (0.72) at the upper end of that range. Within 1.5 eV of the Fermi level it is lowest (0.13) at −0.30 eV."]}, "run_times": {"this_property": ["Our DFT code, r²SCAN single point with density of states (12 atoms, 294 k-points, 1,859-point k-mesh for the density of states): 86 s on 16 vCPUs (Intel Xeon)."]}}